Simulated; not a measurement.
{"formula": "Hf2Pd2AlSb", "space_group": "I-42d", "property": "point defect", "of": {"defect": "As on Sb's site"}, "method": {"name": "HSE06 supercell at one k-point, with the atoms held where r²SCAN left them after a search in PBEsol, and corrected for its size", "program": "VASP 6.6.1, with our DFT code for the band gap and the permittivities, and pydefect 0.10.1 for the correction"}, "notes": ["Charges from +2 to −2 were calculated, in a supercell of 60 atoms whose images lie 11.7 Å apart. There, at one mean-value k-point, away from Γ, VASP relaxed 15 defect structures with PBEsol, and then, with r²SCAN, the best at each charge that the defect held. A relaxation stops, often at its first step in the second functional, once it is predicted to gain under 4 meV more in the first or 8 meV in the second, and that gain is counted. One that runs out of steps may have up to 50 meV left. The size correction (after Kumagai and Oba) uses a static permittivity of 22 to 23 by axis.", "An electron that might trap itself beside it wasn't sought. Only the nearest neighbours are listed, so longer bonds may be left out.", "The remaining notes are on the crystal's structure and ground state.", "In an intermetallic compound, boride, carbide or silicide of a transition metal, the gap in r²SCAN can be too wide as well as too narrow."], "values": {"host_band_gap_eV": 0.69, "stable_charges": [0], "transition_levels": []}, "structure": {"cell": {"a": 6.245, "c": 12.492}, "sites": [["Hf", "8c", 0, 0, 0.2449], ["Pd", "8d", 0.2425, 0.25, 0.125], ["Al", "4a", 0, 0, 0], ["Sb", "4b", 0, 0, 0.5]], "relaxed_in": "r²SCAN", "starting_structure": "a calculated one from the Open Quantum Materials Database"}, "ground_state": {"method": "r²SCAN", "program": "our DFT code", "energy_above_hull_meV_per_atom": 0, "magnetic_order": "none"}, "notes_on_the_results": {"notes": ["VASP then ran HSE06 on one of the defect's structures and on the perfect cell, with the atoms held. Those are the states that were stable in r²SCAN or might become so, and the hybrid hasn't tested any other charge. The valence-band top is the perfect cell's highest level, moved by r²SCAN's step from its k-point to the true top, and the gap of 0.7 eV is HSE06's by our DFT code. These values leave out spin–orbit coupling, which narrows the ground state's gap by 0.02 eV.", "The defect is neutral at every Fermi level, with no level found in the gap. No positive state was found to be stable in the gap. No negative state was found to be stable in the gap.", "Counting from the valence-band top, the study from r²SCAN's energies, in the same gap, has no level in the gap.", "At a charge of 0, it has 4 Pd at 2.69 Å and 6 Hf at 3.08 to 3.16 Å, where Sb had 4 Pd at 2.73 Å and 6 Hf at 3.12 to 3.19 Å."], "on_the_method": {"known_error": "This sort of defect wasn't checked systematically, but donors' levels deeper than 0.1 eV were 0.3 eV from measured ones on average, and anion vacancies' 0.5 eV."}}, "run_times": {"this_property": ["Our DFT code, r²SCAN single point (12 atoms, 36 k-points): 18 s on 4 vCPUs (Intel Xeon).", "Our DFT code, HSE06 single point with band energies (12 atoms, 75 k-points, bands at 5 k-points): 4.8 min on 16 vCPUs (Intel Xeon).", "Our DFT code, r²SCAN single point with band energies (12 atoms, 75 k-points, bands at 4 k-points): 27 s on 4 vCPUs (Intel Xeon).", "Our DFT code, r²SCAN DFPT Γ-point phonons, permittivity and Born charges with their ground state (12 atoms, 147 k-points, further k-points of its own for the field's response): 4.9 min on 16 vCPUs (Intel Xeon).", "pydefect, finite-size charge corrections, 12 runs: 2 to 3 s each on 4 vCPUs (Intel Xeon), summing to 27 s.", "Its runs, timed or not, include those on the perfect crystal, and the semilocal search for the defect's structures."]}}